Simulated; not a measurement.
{"formula": "Y7RuI12", "space_group": "R-3", "property": "electric field gradients and quadrupole couplings", "method": {"name": "r²SCAN+rVV10", "program": "dft", "known_error": "In our tests on 74 crystals, none a known magnet or with a U, 83 quadrupole couplings lay typically 10% from the measured ones, but small ones can be far off, and in four salts with nearly degenerate d orbitals Fe's Mössbauer splittings were mostly 1.6 to 3 times too large."}, "notes": ["The gradients are for atoms at rest. Vzz is the tensor's principal value of largest size. A coupling is the size of eQVzz/h, for the isotope's tabulated quadrupole moment Q (Stone, IAEA, INDC(NDS)-0833, 2021). A site's number counts its element's sites in the structure's order.", "Spin–orbit coupling is left out, which can move the gradients at and beside I. In our tests it moved some heavy elements' by next to nothing, and Bi's in Bi₂Se₃ by over half.", "The gradients are those of the magnetic state, whose order, uneven filling of the orbitals or slight distortion can give a site a gradient or an asymmetry that the structure's symmetry forbids. Where it makes a site's atoms differ, the largest is given. An NQR line leaves out the hyperfine field of that order, which would split it.", "The remaining notes are on the crystal's structure and ground state.", "Without a U, r²SCAN+rVV10 can turn an insulating oxide or halide with moments into a metal.", "r²SCAN+rVV10 can give a metal moments that are too large, or that the real one lacks, and can choose the wrong order."], "caution": "Some of these results are doubtful; see the notes after them.", "values": {"sites": {"Y1": {"Vzz_1e21_V_per_m2": 1.02, "asymmetry": 0.0}, "Y2": {"Vzz_1e21_V_per_m2": -6.24, "asymmetry": 0.38}, "Ru": {"Vzz_1e21_V_per_m2": 13.4, "asymmetry": 0.0, "isotope": "101Ru", "quadrupole_coupling_size_MHz": 149, "highest_NQR_line_MHz": 44.8}, "I1": {"Vzz_1e21_V_per_m2": -16.0, "asymmetry": 0.95, "Vzz_axis": "at 88° to its shortest bond (to Y)", "isotope": "127I", "quadrupole_coupling_size_MHz": 267, "highest_NQR_line_MHz": 71.2}, "I2": {"Vzz_1e21_V_per_m2": -5.97, "asymmetry": 0.86, "Vzz_axis": "at right angles to c", "isotope": "127I", "quadrupole_coupling_size_MHz": 99.3, "highest_NQR_line_MHz": 26.9}}}, "structure": {"cell": {"a": 15.468, "c": 10.7}, "sites": [["Y", "3a", 0, 0, 0], ["Y", "18f", 0.0449, 0.1608, 0.3613], ["Ru", "3b", 0, 0, 0.5], ["I", "18f", 0.0152, 0.5867, 0.1614], ["I", "18f", 0.0506, 0.1803, 0.8381]], "relaxed_in": "r²SCAN+rVV10", "starting_structure": "a calculated one from the Materials Cloud three-dimensional crystals database, as copied in the data set Massive Atomic Diversity"}, "ground_state": {"method": "r²SCAN+rVV10", "program": "dft", "energy_above_hull_meV_per_atom": 0, "magnetic_order": "ferromagnetic", "kind_of_order_is_decided_in_this_method": false}, "notes_on_the_results": {"notes": ["By Löwdin's projections, I1's p orbital along the axis of Vzz holds 1.87 electrons, and the two across it 1.75 each on average; I2's p orbital along the axis of Vzz holds 1.79 electrons, and the two across it 1.75 each on average. These counts move charge from anions to cations, so they compare only between sites with like neighbours, and to about 0.03 electron. In our tests an imbalance of under 0.2 electron followed the gradient poorly.", "At Y1, Y2 and Ru, a coarser mesh of k-points may change the gradient by up to a quarter, or by 0.04 × 10²¹ V/m² where it is small.", "Where the asymmetry is near 1, Vzz's sign and axis say little.", "The remaining notes are on the crystal's structure and ground state.", "The magnetic order is undecided, since a rougher run with opposed spins, which are slight within the atomic spheres, ended near or below parallel spins and wasn't followed up."]}, "run_times": {"this_property": ["r²SCAN+rVV10 single point with electric field gradients, 2 runs (20 atoms, spin-polarised): 69 s (5×5×5 k-mesh) and 3.1 min (7×7×7 k-mesh) on 16 vCPUs (AMD EPYC).", "r²SCAN+rVV10 single point (20 atoms, 5×5×5 k-mesh, spin-polarised): 99 s on 16 vCPUs (AMD EPYC).", "Together these used 94 vCPU-minutes."]}}